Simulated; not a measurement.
{"formula": "Eu(H2PO4)2", "space_group": "P1", "property": "Mössbauer parameters", "of": {"nucleus": "151Eu"}, "method": {"name": "r²SCAN+rVV10", "program": "dft", "known_error": "In our tests its isomer shifts missed 26 measured ones by 1.3 mm/s on average, of a range of 14."}, "notes": ["The parameters are for atoms at rest. Velocities are for the γ ray of 21.54 keV. The coupling is eQVzz, for the ground level's tabulated quadrupole moment Q of +903 mb (Stone, IAEA, INDC(NDS)-0833, 2021). A site's number counts its element's sites in the structure's order.", "The isomer shift is against EuF₃, from the density at the nucleus by a straight line that is fitted to the measured shifts of 26 sites. It spreads the shifts of Eu(II) about half as widely again as they are measured. For Eu(III) it has held only in oxides and a fluoride. Beside Cl and Br, r²SCAN left that ion partly divalent, and its shift 4 mm/s too low. We haven't compared this nucleus's calculated couplings with measured ones.", "Spin–orbit coupling is left out, which can move the gradients at and beside Eu. In our tests it moved some heavy elements' by next to nothing, and Bi's in Bi₂Se₃ by over half.", "The gradients are those of the magnetic state, whose order, uneven filling of the orbitals or slight distortion can give a site a gradient or an asymmetry that the structure's symmetry forbids.", "Where the asymmetry is near 1, the signs and Vzz's axis say little.", "The line was fitted to shifts from −13.6 to +0.8 mm/s, so one outside that range may be further off.", "The remaining notes are on the crystal's structure and ground state.", "r²SCAN can make the volume of a compound of divalent Eu 5% too small.", "r²SCAN puts europium's filled 4f states too high, so the real gap may be much wider than r²SCAN's.", "r²SCAN+rVV10 can choose the wrong magnetic order, or give one to a crystal that really has none."], "caution": "The crystal's structure or ground state is in some doubt; see the notes after the results.", "structure": {"cell": {"a": 5.741, "b": 7.611, "c": 8.21, "alpha": 108.58, "beta": 109.41, "gamma": 94.49}, "sites": [["Eu", "1a", 0, 0, 0], ["Eu", "1a", 0.3605, 0.6058, 0.8332], ["H", "1a", 0.0382, 0.1703, 0.6465], ["H", "1a", 0.2023, 0.8248, 0.435], ["H", "1a", 0.3306, 0.4352, 0.1917], ["H", "1a", 0.4243, 0.2848, 0.4238], ["H", "1a", 0.6059, 0.9788, 0.4863], ["H", "1a", 0.6954, 0.3235, 0.9261], ["H", "1a", 0.7722, 0.6213, 0.3487], ["H", "1a", 0.9392, 0.3194, 0.4101], ["P", "1a", 0.0179, 0.5706, 0.1201], ["P", "1a", 0.3559, 0.0397, 0.7256], ["P", "1a", 0.6751, 0.0482, 0.2674], ["P", "1a", 0.6895, 0.5555, 0.5661], ["O", "1a", 0.0247, 0.6554, 0.3161], ["O", "1a", 0.1357, 0.7071, 0.0574], ["O", "1a", 0.1549, 0.3936, 0.1015], ["O", "1a", 0.2143, 0.2137, 0.7358], ["O", "1a", 0.2279, 0.8994, 0.7787], ["O", "1a", 0.338, 0.9507, 0.5208], ["O", "1a", 0.4385, 0.1279, 0.2402], ["O", "1a", 0.4517, 0.4056, 0.5301], ["O", "1a", 0.6177, 0.5894, 0.3758], ["O", "1a", 0.6298, 0.1308, 0.8481], ["O", "1a", 0.6718, 0.8787, 0.1099], ["O", "1a", 0.6916, 0.7252, 0.7232], ["O", "1a", 0.7398, 0.474, 0.9839], ["O", "1a", 0.7551, 0.0146, 0.4588], ["O", "1a", 0.9107, 0.1993, 0.3026], ["O", "1a", 0.9249, 0.4737, 0.5961]], "relaxed_in": "r²SCAN+rVV10", "starting_structure": "a guess, made by putting other elements into another crystal's structure, and relaxing or resizing it with learned potentials"}, "values": {"sites": {"Eu1": {"isomer_shift_mm_per_s": -14.7, "quadrupole_coupling_mm_per_s": -13.91, "Vzz_1e21_V_per_m2": -11.1, "asymmetry": 0.9, "Vzz_axis": "at 16° to its shortest bond (to O)"}, "Eu2": {"isomer_shift_mm_per_s": -14.8, "quadrupole_coupling_mm_per_s": 13.71, "Vzz_1e21_V_per_m2": 10.9, "asymmetry": 0.98}}, "mean_isomer_shift_mm_per_s": -14.7}, "ground_state": {"method": "r²SCAN+rVV10", "program": "dft", "energy_above_hull_meV_per_atom": 11, "magnetic_order": "ferromagnetic", "kind_of_order_is_decided_in_this_method": false}, "notes_on_the_results": {"notes": ["At Eu2 the asymmetry is so near 1 that the quadrupole coupling and Vzz have no sign.", "No hyperfine field is given, since in our tests at Eu and Gd its contact part was 3 to 8 times the whole measured field.", "The remaining notes are on the crystal's structure and ground state.", "Going by its formulas, the lowest mixture of competing phases holds more trivalent Eu than the crystal does. r²SCAN binds that ion too weakly, and so puts the crystal too low against that mixture.", "The magnetic order is undecided, since the lowest states are too close to rank with confidence.", "The gap depends on the order: in r²SCAN+rVV10 and on the same k-points, another state, with opposed spins and no net moment, has a gap that is 0.07 eV wider."]}, "run_times": {"this_property": ["r²SCAN+rVV10 single point with electric field gradients (30 atoms, 128 k-points, spin-polarised): 78 s on 16 vCPUs (AMD EPYC)."]}}